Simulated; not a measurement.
{"formula": "SrMgBe2F8", "space_group": "C2/m", "property": "spin–orbit splittings at the band edges", "method": {"name": "r²SCAN with spin–orbit coupling", "program": "dft", "known_error": "In our tests on 11 semiconductors with no atom heavier than tellurium, r²SCAN's split-off energies were typically 5% under the measured ones (in Carrier and Wei, arXiv:cond-mat/0403409), while its gaps are usually too narrow, and its spin splittings have had only one test against measurement (Sakano et al., arXiv:1205.3005)."}, "notes": ["The bands, and so the gap, were made self-consistent with spin–orbit coupling, with no atom moved.", "The crystal has an inversion, which with time reversal keeps every level twofold, so no band's spins are split.", "The remaining notes are on the crystal's structure and ground state.", "The gap of a halide in r²SCAN is typically 25 to 35% too narrow, by our tests."], "values": {"r²SCAN_gap_without_the_coupling_eV": 7.78, "r²SCAN_gap_with_the_coupling_eV": 7.78, "valence_top_at": "Γ", "conduction_bottom_at": "Γ", "valence_spin_splitting_meV": 0, "valence_spin_splitting_coefficient_α_eV_Å": 0, "conduction_spin_splitting_meV": 0, "conduction_spin_splitting_coefficient_α_eV_Å": 0}, "structure": {"cell": {"a": 7.923, "b": 5.241, "c": 7.208, "beta": 93.43}, "sites": [["Sr", "2a", 0, 0, 0], ["Mg", "2c", 0, 0, 0.5], ["Be", "4i", 0.3706, 0, 0.7197], ["F", "4i", 0.2384, 0, 0.5606], ["F", "4i", 0.3029, 0, 0.9181], ["F", "8j", 0.0191, 0.2538, 0.2925]], "relaxed_in": "r²SCAN", "starting_structure": "a calculated one from the Alexandria database"}, "ground_state": {"method": "r²SCAN", "program": "dft", "energy_above_hull_meV_per_atom": 31, "magnetic_order": "none"}, "notes_on_the_results": {"notes": ["Without the coupling, neither edge is a threefold level that lies clear of the other bands, so no split-off energy is given."]}, "run_times": {"this_property": ["r²SCAN+SOC single point with band energies (12 atoms, 64 k-points, with a search for the band edges over many further k-points): 9 s on 16 vCPUs (Intel Xeon)."]}}